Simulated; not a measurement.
{"formula": "TaPd3", "space_group": "I4/mmm", "property": "surface energy and work function", "of": {"face": "(0 0 1)", "terminations": ["TaPd, with 2 Pd at 2.00 Å beneath it as cut", "2 Pd, with TaPd at 2.00 Å beneath it as cut"]}, "method": {"name": "r²SCAN on a slab", "program": "dft", "known_error": "In our r²SCAN tests, work functions were 0.2 eV too low on average and up to 0.7 (37 faces of 16 crystals), and five elements' mean surface energies within 21% of measurement; compounds' are untested."}, "notes": ["The surface stress is rough: in our test on one face of a metal, it went from 0.8 to 1.9 N/m with the mesh and the thickness.", "The cut breaks 26.4 Pd–Pd (2.79 Å) and 26.4 Ta–Pd (2.79 Å) bonds per nm², for the two new faces together.", "The slab's two sides differ, so its energy and stress are their means, and any pair of numbers is in the order of the terminations.", "The slab is bare and stoichiometric. A learned potential (PET-OMat) chose its cut and starting positions, from which r²SCAN relaxed it, with its middle held. A reconstruction may have been missed, and no other thickness was tried.", "The values leave out spin–orbit coupling."], "values": {"mean_surface_energy_J_per_m2": 2.3, "work_function_eV": [4.9, 4.32], "mean_tensile_surface_stress_averaged_over_directions_N_per_m": 2.1, "outer_atoms_move_out_from_slab_middle_A": [{"Ta": -0.06, "Pd": 0.03}, {"Pd": -0.13}]}, "structure": {"cell": {"a": 3.894, "c": 8.007}, "sites": [["Ta", "2a", 0, 0, 0], ["Pd", "2b", 0, 0, 0.5], ["Pd", "4d", 0, 0.5, 0.25]], "relaxed_in": "r²SCAN", "starting_structure": "a measured one from the Crystallography Open Database", "slab": {"atoms": 16, "thickness_A": 16.0, "surface_cell": {"a": 3.89, "b": 3.89, "gamma": 90.0}}}, "ground_state": {"method": "r²SCAN", "program": "dft", "energy_above_hull_meV_per_atom": 0, "magnetic_order": "none"}, "notes_on_the_results": {"notes": ["Another cut of this face gives 2.14 J/m²."]}, "run_times": {"this_property": ["The learned potential PET-OMat, first guess at the structure, which DFT may not use (4 atoms): 13 s on 4 vCPUs (Intel Xeon).", "The learned potential PET-OMat, screening and relaxations of candidate slabs, 3 runs (at most 112 atoms): from 25 s (1 face) to 2.0 min (13 faces) on 16 vCPUs (AMD EPYC), summing to 3.0 min.", "r²SCAN relaxation in a fixed cell, 5 runs (cell with vacuum): from 41 s (16 atoms, 100 k-points, 3 steps) to 2.0 min (32 atoms, 50 k-points, 4 steps) on 16 vCPUs (AMD EPYC), summing to 6.7 min.", "r²SCAN single point, 5 runs: from 20 s (8 atoms, 1,700 k-points) to 77 s (32 atoms, 98 k-points, cell with vacuum) on 16 vCPUs (AMD EPYC), summing to 3.9 min.", "r²SCAN single point, 5 runs: from 48 s (4 atoms, 3,724 k-points) to 1.9 min (16 atoms, 196 k-points, cell with vacuum) on 4 vCPUs, summing to 6.9 min.", "Together these used 4.1 vCPU-hours.", "These runs were for 5 cuts of its faces together."]}}